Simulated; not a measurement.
{"formula": "Sr3LaPd4", "space_group": "P4/mmm", "property": "relaxed structure and formation energy", "method": {"name": "r²SCAN", "program": "dft", "known_error": "On alloys and other crystals with few anions or none in our tests, it missed measured formation enthalpies by 0.05 eV per atom and volumes by 1.5% on average. Its competing phases and elements may have used any of our builds. Put on one zero, their energies agreed within 0.13 meV per atom in nine of ten, but about one magnetic run in fifty ended in another state."}, "notes": ["A learned potential took the relaxation's first steps, and DFT finished it. No distortion of lower symmetry was looked for, except any that an order of spins or orbitals brings, so the crystal may be unstable against one.", "The hull is built from a list of measured and predicted phases of these elements, in the same method. Most of those were relaxed by a learned potential and then loosely by DFT, which in a few left the potential's cell as it was.", "In our tests the cohesive energies of 22 transition metals missed by 0.4 eV per atom on average, and a compound carries its elements' errors in proportion.", "The states at the Fermi level are averaged over about 0.1 eV.", "A label such as Sr1 counts that element's sites, in the structure's order.", "Our list of phases has no other structure of this formula, so none was compared."], "values": {"formation_energy_eV_per_atom": -0.627, "energy_above_hull_meV_per_atom": 50, "cohesive_energy_eV_per_atom": 3.84, "band_gap_eV": 0.0, "states_at_fermi_level_per_eV_per_atom": 0.35, "unenhanced_sommerfeld_coefficient_mJ_per_K2_per_mol_of_atoms": 0.82, "density_g_per_cm3": 6.76, "volume_Å3_per_atom": 25.43, "magnetic_order": "none", "dimensions_of_bonding": 3, "is_polar": false, "nearest_neighbours_Å": {"La–Pd": 3.07, "Sr–Pd": 3.2}, "neighbours": {"Sr1": "8 Pd at 3.21 Å and 6 Sr (2 at 3.69 and 4 at 3.70 Å)", "Sr2": "8 Pd (4 at 3.20 and 4 at 3.37 Å), 5 Sr (1 at 3.69 and 4 at 3.70 Å) and 1 La at 3.73 Å", "La": "8 Pd at 3.07 Å, 4 La at 3.70 Å and 2 Sr at 3.73 Å", "Pd1": "8 Sr (4 at 3.20 and 4 at 3.21 Å) [cube]", "Pd2": "4 La at 3.07 Å, 1 Pd at 3.21 Å and 4 Sr at 3.37 Å"}, "lowest_mixture_of_other_formulas": [{"formula": "SrPd", "space_group": "Cmcm", "share_of_atoms": 0.5, "formation_energy_eV_per_atom": -0.606, "structure_is_from": "the Materials Project"}, {"formula": "SrLaPd2", "space_group": "P2_1/m", "share_of_atoms": 0.5, "formation_energy_eV_per_atom": -0.748, "structure_is_by_analogy": true}], "energy_above_that_mixture_meV_per_atom": 50}, "structure": {"cell": {"a": 3.702, "c": 14.844}, "sites": [["Sr", "1a", 0, 0, 0], ["Sr", "2g", 0, 0, 0.2484], ["La", "1b", 0, 0, 0.5], ["Pd", "2h", 0.5, 0.5, 0.1248], ["Pd", "2h", 0.5, 0.5, 0.3917]], "relaxed_in": "r²SCAN", "before_relaxation": {"source": "a calculated one from the Alexandria database", "space_group": "P4/mmm", "cell": {"a": 3.727, "c": 14.942}, "sites": [["Sr", "1a", 0, 0, 0], ["Sr", "2g", 0, 0, 0.248], ["La", "1b", 0, 0, 0.5], ["Pd", "2h", 0.5, 0.5, 0.1254], ["Pd", "2h", 0.5, 0.5, 0.3915]]}}, "notes_on_the_results": {"notes": ["The formation energy is relative to fcc Sr (ferromagnetic in r²SCAN, unlike the real metal; the moments lower that metal by about 8 meV per Sr atom), double hcp La and fcc Pd (ferromagnetic in r²SCAN, unlike the real metal; the moments lower that metal by about 10 meV per Pd atom).", "The relaxed crystal is itself among the listed phases, one from Alexandria.", "No lower state came from starting with parallel spins."]}, "run_times": {"relaxation_and_ground_state": ["The learned potential PET-MAD, first guess at the structure, which DFT may not use (8 atoms): 10 s on 4 vCPUs (Intel Xeon).", "r²SCAN single point, 5 runs (8 atoms): from 11 s (196 k-points, light settings) to 21 s (484 k-points) on 4 vCPUs (AMD EPYC), summing to 78 s.", "r²SCAN relaxation (8 atoms, 196 k-points, 4 steps): 19 s on 4 vCPUs (AMD EPYC).", "r²SCAN relaxation (8 atoms, 484 k-points, 3 steps): 9 s on 16 vCPUs (AMD EPYC).", "r²SCAN single point with band energies (8 atoms, 256 k-points, bands at 123 k-points): 8 s on 16 vCPUs (AMD EPYC).", "Together these used 12 vCPU-minutes."]}}